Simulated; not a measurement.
{"material": "amorphous Ga₅₁Ge₂₉W₂₀ oxide", "nominal_atomic_percent": {"Ga": 17.32, "Ge": 9.85, "O": 66.04, "W": 6.79}, "how_its_cells_were_made": "The learned potential PET-MAD-S 1.6 cooled 6 melts of about 102 atoms (starting temperature 3200 to 3600 K) at 71 to 79 K/ps, with its pressure corrected to DFT's, to 45% of their starting temperature, and then to 300 K in a few ps. VASP, in r²SCAN+rVV10 without spin, then relaxed each glass's atoms and volume at 0 K. Springs kept the hot anions from pairing. So fast a quench leaves more disorder than a real glass has, and the composition may really crystallise or unmix.", "cell": "Number 2 of 6. One cell's values scatter about the glass's.", "atoms_in_the_cell": {"Ga": 18, "Ge": 10, "O": 68, "W": 7}, "structure": {"method": "A learned potential's quench, last relaxed in r²SCAN+rVV10 by our DFT code.", "cubic_cell_side_angstrom": 11.316, "positions_angstrom": {"Ga": [[6.94, 5.06, 0.18], [4.11, 8.82, 8.68], [8.38, 2.74, 7.59], [7.85, 2.67, 1.81], [8.23, 4.96, 3.49], [0.22, 0.26, 1.88], [8.65, 10.74, 2.46], [0.86, 1.02, 10.22], [4.2, 0.86, 9.08], [9.21, 8.34, 5.98], [2.6, 3.25, 9.09], [2.21, 6.28, 7.61], [3.15, 7.51, 2.22], [7.08, 5.65, 6.54], [9.54, 6.67, 10.95], [6.45, 8.84, 6.0], [7.55, 0.27, 5.87], [1.45, 0.66, 5.13]], "Ge": [[6.73, 10.5, 8.98], [5.81, 3.9, 8.89], [10.78, 7.25, 8.16], [10.82, 4.31, 9.25], [4.54, 11.0, 6.13], [3.05, 10.73, 3.12], [4.03, 5.84, 4.99], [1.92, 3.89, 5.9], [10.18, 4.85, 6.07], [6.89, 7.35, 9.37]], "O": [[2.93, 6.99, 0.47], [10.9, 0.7, 5.12], [4.98, 10.42, 9.36], [7.58, 10.98, 10.41], [1.23, 10.4, 6.15], [3.1, 7.16, 9.01], [9.96, 6.6, 6.73], [8.03, 9.81, 5.9], [1.39, 0.52, 0.56], [1.71, 2.2, 6.0], [10.52, 1.7, 2.68], [7.54, 7.4, 5.97], [6.85, 3.73, 7.46], [7.65, 6.78, 10.91], [7.18, 6.54, 3.24], [7.56, 9.24, 2.47], [0.41, 5.72, 8.66], [1.06, 7.83, 7.63], [0.3, 11.21, 8.73], [1.57, 0.38, 3.26], [7.88, 4.63, 1.64], [8.43, 0.44, 4.02], [10.1, 7.78, 9.65], [3.77, 0.63, 7.29], [2.51, 1.46, 9.52], [4.94, 5.39, 8.94], [5.12, 8.14, 1.58], [4.9, 9.33, 6.9], [10.36, 10.23, 2.16], [5.01, 1.18, 10.85], [9.85, 3.98, 7.7], [10.36, 0.43, 10.87], [10.08, 5.63, 3.39], [7.44, 6.11, 8.32], [5.97, 2.68, 1.8], [7.32, 8.88, 8.59], [10.1, 8.23, 4.3], [2.47, 4.35, 7.56], [0.63, 5.15, 5.92], [5.6, 5.38, 5.53], [7.98, 0.75, 1.33], [3.27, 2.75, 1.13], [2.47, 9.72, 8.52], [5.88, 0.09, 5.15], [5.17, 5.57, 0.28], [3.08, 4.36, 4.71], [9.87, 4.92, 10.55], [8.96, 2.68, 0.29], [6.82, 3.69, 10.29], [4.5, 2.75, 8.77], [2.78, 4.67, 10.3], [2.62, 9.22, 2.52], [5.24, 7.76, 9.87], [8.48, 4.96, 5.44], [10.45, 3.35, 5.07], [4.21, 6.62, 3.42], [3.17, 6.81, 6.15], [1.14, 7.06, 2.83], [8.33, 3.07, 3.54], [9.99, 7.38, 1.28], [5.55, 8.78, 4.35], [10.37, 9.05, 7.37], [8.58, 1.78, 6.08], [4.33, 0.23, 2.26], [6.84, 0.33, 7.7], [0.56, 2.96, 9.54], [3.28, 10.98, 4.86], [8.74, 1.81, 9.1]], "W": [[4.61, 1.71, 1.17], [3.85, 6.1, 10.47], [8.76, 1.11, 10.77], [9.76, 1.82, 4.32], [0.84, 9.83, 7.74], [6.28, 8.05, 2.89], [10.71, 7.22, 2.93]]}}, "density": {"method": "The volume that VASP's r²SCAN+rVV10 gave after the learned potential's quench.", "known_error": "It was 4% from the measured density (root mean square) in 45 oxide glasses and dense films.", "g_per_cm3": 4.99}, "thermal_conductivity": {"method": "Calculated by the harmonic theory of Allen and Feldman, in r²SCAN+rVV10 without spin, by our plane-wave PAW DFT code. That relaxed the cell's atoms again at its volume, to 0.003 eV/Å, and found its force constants by perturbation theory, at 500 eV and Γ. They were interpolated to 4×4×4 wavevectors, with the long-ranged forces of the Born charges. A mode's diffusivity sums its couplings to the others by the heat flux, and we gave that sum's delta function a Gaussian's standard deviation of 1.1 meV, which is four spacings of the lower half of the modes. The modes have Bose–Einstein statistics, and the structure is frozen at every temperature. Anharmonicity, the long free paths of sound waves, any electrons' heat and a film's interfaces are left out.", "known_error": "It usually reads low, and it failed its check on films. For about 55 bulk oxide glasses at room temperature, it gave a median 0.8 of the measured value, and 0.65 to 1.1 for eight in ten. About a quarter of those were measured as diffusivities, which we multiplied by our own heat capacities. For 19 oxide and nitride films the median was 0.8 too, but that range was 0.5 to 1.6, and it predicted the changes between one laboratory's films no better than assuming none. In–Zn and In–Ga–Zn oxides read 0.45 to 0.75, and no oxide of Hf or Zr could be checked. Other temperatures are nearly unchecked, and the cold values can be much lower still, as Si₃N₄'s was at 100 K.", "at_300_k_w_per_m_k": 0.624, "along_x_y_and_z_at_300_k_w_per_m_k": [0.632, 0.633, 0.607], "by_temperature_w_per_m_k": {"100 K": 0.362, "150 K": 0.472, "200 K": 0.541, "250 K": 0.589, "300 K": 0.624, "400 K": 0.67, "500 K": 0.697, "600 K": 0.714}}, "dielectric_response": {"method": "Perturbation theory in r²SCAN+rVV10 by our DFT code, on a shifted 2×2×2 mesh, with the ions' part from the harmonic modes at Γ. One soft mode can dominate that part in a cell.", "known_error": "These weren't themselves checked against measurements. In 356 oxide cells both constants were a median 2% above those of a method in VASP, whose static constant erred by about 25% against measured oxides. That one was 1.6 to 1.8 times too high for five of nine films with much La or Zr, and only 0.4 to 0.6 of the four highest measured constants, those of Nb₂O₅, SrTa₂O₆, LaLuO₃ and a bismuth borate.", "electronic_dielectric_constant": 3.26, "static_dielectric_constant": 10.0, "mean_born_charges_e": {"Ga": 3.23, "Ge": 3.4, "O": -1.86, "W": 4.94}}, "run_times": ["r²SCAN+rVV10 relaxation, perturbation theory with a field and Allen–Feldman sums in our DFT code (103 atoms): 667 s on 16 vCPUs (AMD EPYC)."]}